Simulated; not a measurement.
{"formula": "La2ScAlO6", "space_group": "P2_1/c", "property": "doping limits", "method": {"name": "r²SCAN supercells of the charged native defects, at one k-point, corrected for their size, and set against HSE06's band edges", "program": "VASP 6.6.1, with our DFT code for the band edges and the permittivity, and pydefect 0.10.1 for the correction", "known_error": "Where two crystals' limits differed by 0.75 eV or more, the one with the lower value had reached the higher measured carrier density in 26 of 26 p-type pairs, mostly against three oxides, and 36 of 47 n-type ones, and in wide gaps the limits can be too hopeful by 0.7 eV or more."}, "notes": ["A limit is the Fermi level at which the first of these native defects costs nothing, and says nothing of whether a dopant dissolves or is shallow.", "The remaining notes are on the crystal's structure and ground state.", "The gap in r²SCAN is typically 20 to 30% too narrow, by our tests."], "caution": "Some of these results are doubtful; see the notes after them.", "structure": {"cell": {"a": 5.555, "b": 5.548, "c": 9.593, "beta": 125.12}, "sites": [["La", "4e", 0.257, 0.0227, 0.7509], ["Sc", "2a", 0, 0, 0], ["Al", "2d", 0.5, 0, 0.5], ["O", "4e", 0.1869, 0.0118, 0.2605], ["O", "4e", 0.2743, 0.7136, 0.0391], ["O", "4e", 0.3273, 0.2322, 0.0394]], "relaxed_in": "r²SCAN", "starting_structure": "a calculated one from the Alexandria database"}, "values": {"host_band_gap_eV": 5.91, "p_type_limit_above_valence_band_eV": 0.81, "n_type_limit_below_conduction_band_eV": 0.78, "growth_for_these_limits": "the best for each doping", "are_only_lower_bounds": true}, "ground_state": {"method": "r²SCAN", "program": "our DFT code", "energy_above_hull_meV_per_atom": 17, "magnetic_order": "none"}, "notes_on_the_results": {"notes": ["The limits are from vacancies of La, Sc, Al and O; interstitial La, Sc, Al and O; the antisites O on La, O on Sc, O on Al, La on O, Sc on O and Al on O. Net charges are in brackets, with any spin. With its electrons paired, each is taken at its usual charges, or, if it has none, at growing charges of both signs, up to one that is too great for it, and beyond 4 only as far as its ions' full charges lead. Unpaired electrons are tried where one of those states has a level for them. A listed state needn't be the defect's stable one anywhere in the gap, and at a high charge may include carriers that the host traps beside it. The supercell has 80 atoms, and its images lie 11.1 Å apart. There, at one mean-value k-point, away from Γ, VASP relaxed 161 defect structures with PBEsol, and then, with r²SCAN, each defect's best at each charge that it held. A relaxation stops, often at its first step in the second functional, once it is predicted to gain under 4 meV more in the first or 8 meV in the second, and that gain is counted. One that runs out of steps may have up to 50 meV left. The size correction (after Kumagai and Oba) uses a static permittivity of 26 to 30 by axis.", "Aligned by the mean electrostatic potential, HSE06's valence-band top lies 0.74 eV below r²SCAN's, and its conduction-band bottom 0.29 eV above r²SCAN's, whose gap is 4.88 eV with the supercell's settings. The chemical potentials are bounded by the crystal's competing phases, calculated in our DFT code with r²SCAN at 0 K, and by O₂ at 1000 K and 1 bar, with free energies from CODATA and the NIST-JANAF tables. Any lower form of its own formula is ignored. These energies put the crystal 17 meV per atom above its competing phases of other formulas, which is within the functional's error, so it is taken as level with them, which narrows the chemical potentials' range or fixes them.", "p-type limit: 0.81 eV, counted from the valence-band top into the gap. With the Fermi level there, the O vacancy (2+) costs nothing. This is with chemical potentials, counted from the elements at 0 K, of −7.56 eV for La, −8.31 eV for Sc, −7.23 eV for Al and −1.10 eV for O, in equilibrium with O₂ gas at 1000 K and 1 bar, solid LaAlO₃ from the Materials Project, solid LaScO₃ from the Materials Project and solid La₂O₃ from the Materials Project.", "In that growth, with the Fermi level at the valence-band top, the formation energies, in the order in which the donors would pin it, are −1.62 eV for the O vacancy (2+), −0.84 eV for Al on O (5+), 0.56 eV for interstitial Al (3+), 1.08 eV for Sc on O (5+), 2.28 eV for La on O (5+), 2.33 eV for Al on O (4+, spin 1/2), 1.85 eV for interstitial Sc (3+), 3.70 eV for Sc on O (4+, spin 1/2), 5.39 eV for La on O (4+, spin 1/2), 4.26 eV for interstitial La (3+), 1.63 eV for the O vacancy (+, spin 1/2), 5.48 eV for Al on O (3+), 6.86 eV for Sc on O (3+), 4.79 eV for O on Sc (2+, spin 1/2), 5.00 eV for interstitial Al (2+, spin 1/2), 5.56 eV for interstitial Sc (2+, spin 1/2), 9.14 eV for La on O (3+), 6.68 eV for O on Al (2+, spin 1/2), 8.23 eV for interstitial La (2+, spin 1/2), 9.79 eV for Al on O (2+, spin 1/2), 10.77 eV for Sc on O (2+, spin 1/2), 5.73 eV for O on Sc (+), 13.23 eV for La on O (2+, spin 1/2), 6.64 eV for O on Al (+), 14.12 eV for Al on O (+), 15.19 eV for Sc on O (+, spin 1) and 17.61 eV for La on O (+). Where a defect costs more at a greater charge, by these energies it never takes that charge with the Fermi level in the gap. For a lower form of La on O (5+) there is only a rough estimate from PBEsol, by which it would pin the Fermi level later. Around the O vacancy (2+), its nearest Al (at first 1.93 Å away) moves about 0.2 Å outwards, and its nearest Sc (at first 2.08 Å away) moves about 0.15 Å outwards.", "n-type limit: 0.78 eV, counted from the conduction-band bottom into the gap. With the Fermi level there, the La vacancy (3−) and the Sc vacancy (3−) cost nothing. This is with chemical potentials, counted from the elements at 0 K, of −1.09 eV for La, −1.36 eV for Sc, −0.28 eV for Al and −5.57 eV for O, in equilibrium with solid LaAlO₃ from the Materials Project, solid LaScO₃ from the Materials Project and solid LaAl₃ from the Materials Project.", "In that growth, with the Fermi level at the conduction-band bottom, the formation energies, in the order in which the acceptors would pin it, are −2.35 eV for the La vacancy (3−), −2.35 eV for the Sc vacancy (3−), −1.01 eV for the Al vacancy (3−), −0.48 eV for O on La (5−), 0.81 eV for O on Al (5−), 0.98 eV for interstitial O (2−), 2.49 eV for O on La (4−, spin 1/2), 3.73 eV for O on Al (4−, spin 1/2), 4.46 eV for O on La (3−), 3.22 eV for the Sc vacancy (2−, spin 1/2), 3.22 eV for the La vacancy (2−, spin 1/2), 4.98 eV for O on Sc (3−), 5.64 eV for Al on O (3−), 8.16 eV for Sc on O (4−, spin 1/2), 6.13 eV for O on Al (3−), 4.52 eV for the Al vacancy (2−, spin 1/2), 9.27 eV for La on O (4−, spin 1/2), 7.68 eV for Sc on O (3−, spin 1), 5.97 eV for Al on O (2−, spin 1/2), 9.16 eV for La on O (3−), 7.27 eV for Sc on O (2−, spin 1/2), 8.38 eV for O on La (2−, spin 1/2), 4.24 eV for interstitial O (−, spin 1/2), 8.97 eV for O on Sc (2−, spin 1/2), 9.69 eV for La on O (2−, spin 1/2), 10.28 eV for O on Al (2−, spin 1/2), 6.66 eV for Al on O (−), 7.90 eV for Sc on O (−), 10.47 eV for La on O (−), 12.89 eV for O on La (−), 13.62 eV for O on Sc (−) and 14.54 eV for O on Al (−). Where a defect costs more at a greater charge, by these energies it never takes that charge with the Fermi level in the gap. Around the La vacancy (3−), its 8 nearest O (at first 2.41 to 2.85 Å away) move about 0.2 Å outwards.", "HSE06 often falls short in a gap this wide. DD-RSH-CAM, a hybrid whose exact exchange follows the crystal's screening in r²SCAN, puts the band edges 6.9 eV apart, by our DFT code and without spin–orbit coupling. In oxides that is often 0.5 eV or more too wide. With its edges in place of HSE06's, the same defects would give a p-type limit of 1.49 eV and an n-type limit of 1.13 eV. In our tests on four oxides and nitrides, published n-type limits lay within about 0.2 eV of DD-RSH-CAM's, and three p-type ones between the two hybrids'.", "O on La (+), O on Sc (3+) and O on Al (3+) are left out, since each doesn't hold that charge here, and takes electrons from the valence band or from distant atoms. O on Sc (5−) is left out, since it gave no energy, so a limit may in truth lie deeper in the gap. Whether a defect holds a charge was tested only in PBEsol or r²SCAN, so a state that is left out might be held with the Fermi level between r²SCAN's band edge and HSE06's. One of the runs for each of O on La (5−), O on Sc (−) and O on Sc (3−) gave no usable energy, so a cheaper form may have been missed. A hole or an electron in a wide orbital that is made of a band's own states is taken to move with that band's edge from r²SCAN to HSE06. The formation energies above include that change, which is 0.74 eV for O on Al (2+, spin 1/2), 0.74 eV for the La vacancy (2−, spin 1/2), 0.74 eV for the Sc vacancy (2−, spin 1/2), 0.74 eV for the Al vacancy (2−, spin 1/2), 0.29 eV for La on O (4−, spin 1/2), 0.29 eV for Sc on O (3−, spin 1) and 0.86 eV for Sc on O (4−, spin 1/2)."]}, "run_times": {"this_property": ["Our DFT code, r²SCAN single point (20 atoms, 36 k-points): 9 s on 4 vCPUs (Intel Xeon).", "Our DFT code, HSE06 single point with band energies (20 atoms, 24 k-points, bands at 4 k-points): 1.7 min on 16 vCPUs (AMD EPYC).", "Our DFT code, r²SCAN single point with band energies (20 atoms, 72 k-points, bands at 4 k-points): 17 s on 4 vCPUs (Intel Xeon).", "Our DFT code, r²SCAN DFPT Γ-point phonons, permittivity and Born charges with their ground state (20 atoms, 36 k-points, further k-points of its own for the field's response): 44 s on 16 vCPUs (AMD EPYC).", "pydefect, finite-size charge corrections, 220 runs: 1 to 4 s each on 4 vCPUs, summing to 8.8 min.", "Our DFT code, r²SCAN DFPT permittivity and Born charges with their ground state (20 atoms, 36 k-points, further k-points of its own for the field's response): 17 s on 16 vCPUs (AMD EPYC).", "Our DFT code, RPA@r²SCAN dielectric matrix at one q-point with its ground state (20 atoms, 2 k-points, 1,009 empty bands, 150 eV screening cutoff): 28 s on 16 vCPUs (Intel Xeon).", "Our DFT code, DD-RSH-CAM single point (20 atoms, 24 k-points): 37 s on 16 vCPUs (AMD EPYC).", "Our DFT code, DD-RSH-CAM's screened stand-in single point with band energies (20 atoms, 24 k-points, bands at 4 k-points): 59 s on 16 vCPUs (AMD EPYC).", "Its runs, timed or not, include those on the perfect crystal, and any on an element, but not those behind its hull of competing phases."]}}